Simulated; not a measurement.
{"formula": "Mg2Pd2In", "space_group": "P4/mbm", "property": "plasma frequency and Fermi velocity", "method": {"name": "r²SCAN", "program": "The DFT code and BoltzTraP2 26.3.1", "known_error": "In our tests on 28 metals, its plasma frequencies missed the measured ones by 13% in the median and were mostly too high, most of all in the magnets Fe and FeSn, at 1.7 and 2.6 times the measured."}, "notes": ["BoltzTraP2 interpolated the bands from 756 irreducible k-points. The sums over the Fermi surface are at 300 K, without spin–orbit coupling. The plasma frequency is Drude's, unscreened. All electrons are taken to have one mean free path λ, which isn't calculated. Correlations that make electrons heavier are left out."], "values": {"plasma_frequency_eV": 6.39, "rms_fermi_velocity_1e5_m_per_s": 8.77, "resistivity_times_mean_free_path_1e-16_ohm_m2": 11.4, "lowest_plasma_frequency_eV": 6.13, "highest_plasma_frequency_eV": 6.51, "resistivity_times_mean_free_path_along_best_axis_1e-16_ohm_m2": 11.2, "resistivity_times_mean_free_path_along_worst_axis_1e-16_ohm_m2": 12.0}, "structure": {"cell": {"a": 7.285, "c": 3.363}, "sites": [["Mg", "4g", 0.151, 0.651, 0], ["Pd", "4h", 0.355, 0.855, 0.5], ["In", "2b", 0, 0, 0.5]], "relaxed_in": "r²SCAN", "starting_structure": "a calculated one from the Alexandria database"}, "ground_state": {"method": "r²SCAN", "program": "dft", "energy_above_hull_meV_per_atom": 34, "magnetic_order": "none"}, "notes_on_the_results": {"notes": ["The plasma frequency is 6.51 eV in the ab plane and 6.13 along c, with a root mean square of 6.39. On their own k-mesh, these sums have 0.36 states per eV and atom at the Fermi level.", "The resistivity times λ is 11.2 × 10⁻¹⁶ Ω m² in the ab plane and 12.0 along c, with a harmonic mean of 11.4.", "The remaining notes are on the crystal's structure and ground state.", "Another structure of this formula, one built by analogy with a form of Ca₂Pd₂In, in space group R-3m, lies 5 meV per atom below the crystal."]}, "run_times": {"this_property": ["r²SCAN single point with band energies (10 atoms, 252 k-points, bands at 54 k-points): 15 s on 4 vCPUs (Intel Xeon).", "r²SCAN single point with band energies, 6 runs (10 atoms, 252 k-points): from 7 s (bands at 130 k-points) to 12 s (bands at 756 k-points) on 16 vCPUs (AMD EPYC), summing to 52 s.", "BoltzTraP2, band interpolation and Boltzmann transport, 4 runs (10 atoms, 6 bands): from 14 s (130 irreducible k-points) to 23 s (756 irreducible k-points) on 4 vCPUs (AMD EPYC), summing to 69 s.", "Together these used 19 vCPU-minutes."]}}